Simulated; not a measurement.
{"formula": "InGeO3", "space_group": "C2/c", "property": "Seebeck coefficient against doping and temperature", "of": {"carriers": "electrons"}, "method": {"name": "Boltzmann equation at a constant relaxation time, on HSE06's bands with spin–orbit coupling, as our own script fitted them to its levels and r²SCAN's", "program": "The DFT code and BoltzTraP2 26.3.1", "known_error": "In our only tests with gaps over 1 eV in r²SCAN, on three oxides and TiCoSb, whose gaps reach 2.2 eV, it fell short of all 14 measured coefficients, typically by a third."}, "notes": ["BoltzTraP2 interpolated the bands from 247 k-points that symmetry leaves distinct, and misses further points near the edges by about 1 meV.", "Each mass is that of one parabolic band with as many electrons and the same conductivity or Seebeck coefficient.", "The values without an axis are for grains of all orientations side by side. In so low a symmetry the axes are the conductivity's principal ones, which are found anew at each doping and temperature.", "While one sign of carrier conducts, the coefficient depends on how the relaxation time changes with energy, and not on its length. The second set of values has scattering in proportion to the density of states, which in doped crystals missed measurements by more, nearly always falling short, and sometimes had the wrong sign.", "The highest power factor is sought among the dopings of 10¹⁷ to 10²¹ per cm³ that give the coefficient the carriers' own sign, and leave the Fermi level within 0.5 eV of the gap.", "Doping only moves the Fermi level in the static crystal's bands, which is crude at 10²¹ per cm³. Phonon drag and polarons are left out, and whether the crystal can be so doped or so heated isn't calculated.", "The remaining notes are on the crystal's structure and ground state.", "The gap of an oxide of Zn, Cd, In or tetravalent Sn in r²SCAN is often half the real one."], "structure": {"cell": {"a": 10.461, "b": 9.669, "c": 5.635, "beta": 104.34}, "sites": [["In", "4e", 0, 0.1067, 0.25], ["In", "4e", 0, 0.6884, 0.25], ["Ge", "8f", 0.2173, 0.4111, 0.3027], ["O", "8f", 0.1118, 0.0614, 0.6218], ["O", "8f", 0.1491, 0.491, 0.5289], ["O", "8f", 0.1563, 0.2464, 0.2383]], "relaxed_in": "r²SCAN", "starting_structure": "a calculated one from the Open Quantum Materials Database"}, "values": {"net_doping_per_cm3": [1e+18, 1e+19, 1e+20, 1e+21], "seebeck_coefficient_microvolt_per_K": {"300 K": [-635, -437, -241, -79], "600 K": [-714, -516, -319, -134], "900 K": [-754, -555, -358, -163]}, "seebeck_coefficient_with_scattering_by_density_of_states_microvolt_per_K": {"300 K": [-603, -405, -212, -50], "600 K": [-681, -483, -287, -113], "900 K": [-736, -538, -341, -161]}, "seebeck_coefficient_by_axis_microvolt_per_K": {"best conducting": {"300 K": [-626, -428, -231, -75], "600 K": [-691, -492, -314, -134], "900 K": [-752, -553, -356, -168]}, "second": {"300 K": [-629, -431, -236, -58], "600 K": [-709, -510, -295, -106], "900 K": [-726, -528, -330, -184]}, "third": {"300 K": [-676, -478, -284, -115], "600 K": [-765, -566, -368, -168], "900 K": [-791, -593, -394, -136]}}, "conductivity_over_relaxation_time_1e18_per_ohm_m_s": {"300 K": [0.013, 0.13, 1.3, 12], "600 K": [0.012, 0.12, 1.2, 12], "900 K": [0.012, 0.12, 1.2, 11]}, "conductivity_over_relaxation_time_by_axis_1e18_per_ohm_m_s": {"best conducting": {"300 K": [0.017, 0.17, 1.7, 14], "600 K": [0.014, 0.14, 1.4, 13], "900 K": [0.013, 0.13, 1.3, 13]}, "second": {"300 K": [0.016, 0.16, 1.6, 14], "600 K": [0.014, 0.14, 1.4, 12], "900 K": [0.012, 0.12, 1.2, 10]}, "third": {"300 K": [0.0058, 0.058, 0.6, 9.0], "600 K": [0.0081, 0.081, 0.83, 10], "900 K": [0.0095, 0.095, 0.96, 10]}}, "fermi_level_above_the_conduction_band_bottom_eV": {"300 K": [-0.13, -0.07, -0.01, 0.11], "600 K": [-0.31, -0.19, -0.07, 0.09], "900 K": [-0.51, -0.33, -0.15, 0.07]}, "conductivity_mass_in_electron_masses": {"300 K": [2.2, 2.2, 2.2, 2.3], "600 K": [2.3, 2.3, 2.3, 2.4], "900 K": [2.4, 2.4, 2.4, 2.5]}, "seebeck_mass_in_electron_masses": {"300 K": [3.0, 3.0, 2.9, 2.7], "600 K": [2.8, 2.8, 2.7, 2.6], "900 K": [2.5, 2.5, 2.5, 2.3]}, "highest_power_factor_over_relaxation_time_1e10_W_per_m_K2_s": {"300 K": 9.0, "600 K": 21, "900 K": 30}, "doping_at_that_power_factor_per_cm3": {"300 K": 3e+20, "600 K": 8e+20, "900 K": 9e+20}, "seebeck_coefficient_at_that_power_factor_microvolt_per_K": {"300 K": -150, "600 K": -154, "900 K": -173}, "gap_of_these_bands_eV": 2.86}, "ground_state": {"method": "r²SCAN", "program": "dft", "energy_above_hull_meV_per_atom": 134, "magnetic_order": "none"}, "notes_on_the_results": {"notes": ["The bands are r²SCAN's, corrected by a fit to HSE06's own levels at 36 k-points. Near the edges the fit misses a point that is left out of it by about 1 meV, on average.", "The bands have a gap of 2.86 eV, against a gap of 2.19 eV in r²SCAN with spin–orbit coupling.", "Within 0.3 eV of their bottom, the conduction bands have minima at Γ (one valley)."]}, "run_times": {"this_property": ["r²SCAN+SOC single point with band energies, 7 runs (20 atoms, 36 k-points): from 10 s (bands at 6 k-points) to 59 s (bands at 68 k-points) on 16 vCPUs, summing to 4.4 min.", "Gaussian-process model of a hybrid's correction to the bands, 3 runs: 1 to 2 s each on 4 vCPUs (AMD EPYC), summing to 4 s.", "HSE06+SOC single point with band energies, 3 runs (20 atoms, 12 k-points, light settings): from 2.0 min (bands at 9 k-points) to 4.8 min (bands at 12 k-points) on 16 vCPUs, summing to 11 min.", "BoltzTraP2, band interpolation and Boltzmann transport (20 atoms, 5 bands, 247 irreducible k-points): 4 s on 4 vCPUs (AMD EPYC).", "BoltzTraP2, band interpolation and search for valleys (20 atoms, 5 bands, 247 irreducible k-points): 2 s on 4 vCPUs (AMD EPYC).", "Together these used 4.2 vCPU-hours."]}}